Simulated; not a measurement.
{"property": "how strain changes a point defect's energies", "host": "fcc Cu", "formula": "Cu", "defect": "Zn on a site of Cu", "symbol": "Zn_Cu", "method": "Plane-wave PAW DFT, in a supercell of 108 sites with 6×6×6 k-points, Methfessel–Paxton smearing of 0.2 eV and the defect's own symmetry, at 0 K and without vibrations, dispersion or spin–orbit coupling. It started on that site and was rattled and relaxed, and no other site was searched. PBEsol relaxed the atoms to 0.005 eV/Å without strain, and to 0.01 at each strain of the series. r²SCAN and RPBE each moved the atoms again, without strain. Each method has its own lattice and elastic constants, and its cutoff's middle is 390 eV in PBEsol, 450 eV in r²SCAN and 390 eV in RPBE. Each relaxed cell was searched for lower electronic states of that symmetry. A strained one starts from the unstrained structure and magnetic order, so another form may come lower under strain. Dipoles come from the stress less the perfect supercell's, averaged over the defect's own symmetry.", "known_error": "On about 4×4×4 k-points the main method (PBEsol, or RPBE in Fe, Co and Ni) missed 63 measured volumes of solutes and vacancies in elemental metals by just over 25% of their mean size on average, with every clear sign right, which narrowly fails a mark that was set beforehand. It was worst in iron and for both vacancies that were checked, whose contractions came out about twice the measured ones. No compound was checked. The series' departures from straight lines depend on the k-mesh, and are unsure.", "definitions": "Strain and stress are positive in tension. The conventional cell's a lies along x and its b in the plane of x and y, and tensors are listed as xx, yy, zz, yz, xz and xy. The elastic dipole is minus the formation energy's slope in the strain, with the atoms' chemical potentials fixed. The relaxation volume is that energy's slope in the pressure, where 1 Å³ is 6.24 meV/GPa. It's the crystal's change of volume at a fixed number of sites. An atom's listed neighbours are only its nearest, and may leave out bonds that are over about a tenth longer. Under biaxial strain the crystal is a film on the named plane with a free face, and under uniaxial stress a bar along the named direction with free sides, both by linear elasticity.", "notes": [], "host_crystal": {"space_group": "Fm-3m", "a_b_c_Å": {"PBEsol": [3.563, 3.563, 3.563], "r²SCAN": [3.576, 3.576, 3.576], "RPBE": [3.673, 3.673, 3.673]}, "volume_per_atom_Å3": {"PBEsol": 11.31, "r²SCAN": 11.43, "RPBE": 12.39}, "bulk_modulus_GPa": {"PBEsol": 168, "r²SCAN": 163, "RPBE": 124}, "elastic_constants_in_PBEsol_GPa": {"C11": 210, "C12": 148, "C44": 93}}, "structure_in_PBEsol": {"point_group_within_0.04_Å": "m-3m", "in_words": "One Zn has 12 Cu at 2.54 Å, and lies on a site of Cu, which in the perfect crystal has 12 neighbours at a mean 2.52 Å.", "nearest_atoms_Å": ["Zn 0.00 0.00 0.00", "Cu 1.79 1.79 0.00", "Cu 1.79 0.00 1.79", "Cu 1.79 0.00 -1.79", "Cu -1.79 1.79 0.00", "Cu -1.79 -1.79 0.00", "Cu 0.00 -1.79 -1.79", "Cu -1.79 0.00 1.79", "Cu 0.00 1.79 1.79", "Cu 0.00 -1.79 1.79", "Cu 1.79 -1.79 0.00", "Cu -1.79 0.00 -1.79", "Cu 0.00 1.79 -1.79"]}, "Bader_charges_and_volumes_in_PBEsol": "Zn +0.24 e and 11.3 Å³", "elastic_dipole_eV": {"PBEsol": [1.9, 1.9, 1.9, 0.0, 0.0, 0.0], "r²SCAN": [1.9, 1.9, 1.9, 0.0, 0.0, 0.0], "RPBE": [1.7, 1.7, 1.7, 0.0, 0.0, 0.0]}, "relaxation_volume_Å3": {"PBEsol": 1.8, "r²SCAN": 1.9, "RPBE": 2.1}, "slopes_of_the_formation_energy": {"meV_per_%_of_biaxial_strain": {"(1 1 1)": {"PBEsol": -25, "r²SCAN": -25, "RPBE": -22}}, "meV_per_%_of_strain_under_uniaxial_stress": {"[1 0 0]": {"PBEsol": -3, "r²SCAN": -3, "RPBE": -3}}}, "agreement_of_the_methods": "Each of the defect's volumes and slopes has 3 methods. Of the 2 that aren't close to zero, they agree on every sign, and their range is a median 13% of the largest size.", "series_in_PBEsol": {"hydrostatic_pressure": {"volume_change_%": [-1.5, 0.0, 1.5], "pressure_GPa": [2.62, 0.0, -2.42], "defect": {"change_in_formation_energy_meV": [29, 0, -28], "mean_distance_from_Zn_to_its_12_nearest_Cu_Å": [2.522, 2.535, 2.548]}}, "biaxial_strain_on_(1 1 1)": {"strain_%": [-2.0, -1.0, 0.0, 1.0, 2.0], "stress_GPa": [-7.39, -3.45, 0.0, 3.0, 5.59], "volume_change_per_unit_strain": 1.28, "defect": {"change_in_formation_energy_meV": [44, 23, 0, -26, -55], "mean_distance_from_Zn_to_its_12_nearest_Cu_Å": [2.513, 2.524, 2.535, 2.546, 2.557]}}, "uniaxial_stress_along_[1 0 0]": {"strain_%": [-1.0, 0.0, 1.0], "stress_GPa": [-0.84, 0.0, 0.92], "volume_change_per_unit_strain": 0.17, "defect": {"change_in_formation_energy_meV": [2, 0, -5], "mean_distance_from_Zn_to_its_12_nearest_Cu_Å": [2.533, 2.535, 2.536]}}}, "run_times": ["PBEsol relaxation, in the DFT code (108 atoms): 44 s on 16 vCPUs (AMD EPYC).", "PBEsol relaxation and search for lower states of the perfect supercell, in the DFT code (108 atoms): 97 s on 16 vCPUs (AMD EPYC).", "PBEsol relaxation and search for lower states, in the DFT code (108 atoms): 137 s on 16 vCPUs (AMD EPYC).", "PBEsol relaxations and searches for lower states under strain of the perfect supercell, in the DFT code, 3 runs (108 atoms): 188 to 778 s each on 16 vCPUs (AMD EPYC).", "PBEsol relaxations and searches for lower states under strain, in the DFT code, 3 runs (108 atoms): 277 to 1,837 s each on 16 vCPUs (AMD EPYC).", "r²SCAN relaxation and search for lower states of the perfect supercell, in the DFT code (108 atoms): 186 s on 16 vCPUs (AMD EPYC).", "r²SCAN relaxation and search for lower states, in the DFT code (108 atoms): 208 s on 16 vCPUs (AMD EPYC).", "RPBE relaxation and search for lower states of the perfect supercell, in the DFT code (108 atoms): 114 s on 16 vCPUs (AMD EPYC).", "RPBE relaxation and search for lower states, in the DFT code (108 atoms): 145 s on 16 vCPUs (AMD EPYC)."]}